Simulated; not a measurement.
{"material": "amorphous SiO₂/largely crystalline HfO₂ with an oxide layer of 50% Hg and 50% Yb", "family": "dipole layers between amorphous silica and largely crystalline hafnia", "design": {"dopant": "Yb", "codopant": "Hg", "share": 50}, "added_cations_1e14_per_cm2": {"Hg": 3.63, "Yb": 3.63}, "method": "Learned potentials made this structure. NEP89 quenched the two films, and PET-MAD relaxed them, and then, with every mass set to 25 u, melted the middle of the stack at 5000 K, held it at 3200 K for 4.5 ps, cooled it to 1400 K in 9 ps and then to 100 K, and relaxed it. r²SCAN in VASP at 420 eV (PAW, Γ point, dipole correction) then relaxed it for up to 12 steps, towards 0.12 eV/Å. Atoms tagged 0 stayed where the potentials put them, and those tagged 2 moved as one body. A threshold shift is the vacuum step of a blank, which is the same stack with a layer of HfO₂, less this stack's. The learned potential is poor for open 4f shells, so it melted Lu in place of Yb, and only the DFT relaxation tells the two apart. There Yb is trivalent, with its 4f electrons held in the core, so their levels are left out of the gap. Our DFT code has no PAW file of Eu, Gd or Yb with 4f in the core, so VASP calculated these cells. The undoped ones are our DFT code's.", "check_against_measurements": "This method missed its check: for six elements, differences between mean shifts were 0.32 V off, where 0.25 was allowed and predicting no change gives 0.44. That supports a large change's direction, and not its size. The other quantities are unchecked. No measured shift was compared for Hg. No measured shift was compared for Yb.", "limits": "There is no silicon channel, gate metal or fixed charge, and the layer was put at the interface by hand. The potentials have no explicit long-range electrostatics. PET-MAD's energies favour large dipoles more than r²SCAN's do, so it probably exaggerates differences between layers. The slab's free faces can set its gap. The melt's height is fixed by an assumed volume for each oxide, which the added thickness mostly repeats.", "note": "This is one small glass. Its step scatters from glass to glass by 0.6 to 1.2 V, depending on the layer, so only the mean of many is a prediction. A state's shares are of its weight inside VASP's PAW spheres, and another division would give other shares.", "zero_of_the_shifts": "The blank only adds HfO₂ to HfO₂, which should shift nothing, yet its vacuum step lies 0.26 ± 0.05 V from that of the stack with no layer, for an unknown cause. So the zero of these shifts is unsure by about that much, and those from the blank were mostly more negative than the measured ones.", "r2SCAN": {"vacuum_step_hafnia_less_silica_eV": -1.56, "slab_gap_eV": 2.983, "highest_filled_state_shares": {"O": 0.91, "Si": 0.0, "Hf": 0.04, "Hg": 0.04, "Yb": 0.01}, "lowest_empty_state_shares": {"O": 0.44, "Si": 0.02, "Hf": 0.04, "Hg": 0.47, "Yb": 0.02}, "threshold_shift_V": 0.554, "largest_force_left_eV_per_angstrom": 0.077, "dopants": {"Hg": {"effective_coordination_number": 2.03, "oxygen_bond_angstrom": 2.027, "share_of_its_oxygens_on_Si": 0.5, "share_of_its_oxygens_on_Hf": 0.62}, "Yb": {"effective_coordination_number": 5.52, "oxygen_bond_angstrom": 2.21, "share_of_its_oxygens_on_Si": 0.16, "share_of_its_oxygens_on_Hf": 0.95}}, "Si_O_Si_bridges": 42, "oxygens_on_one_Si": 12, "O_O_bonds": 0}, "structure_from_the_learned_potentials": {"cell_angstrom": [10.5, 10.5, 29.0], "elements": "O Si O Si O O O O O O Si O Si O O O O Si O Si O O O Si O O Si O O O O Si Si Si O O Si O Si O O O O O O O Si Si Si O Si O Si Si O Si O O O O Si O Si Si O O O O O O Si O O Hf O O Hf Hf Hf Hf O Hf O O Hf O Hf Hf Hf Hf O Hf O O O Hf O O Hf Hf O O O O O O O O O O O Hf Hf O O O O O Hf O Hf Hf O Hf Hf O O O Hf O O O O O O O Hf O O O O O O O Hg Hg O O O Hg O Yb O O Yb O Yb O O Hg O Yb", "tags": "011100111010010010100100011001100000111000110001110100000111101111111011211212222112122221111221122112222122121211212221211211122221121111121211111111111111111111", "positions_angstrom": [[3.092, 1.121, 7.552], [0.969, 7.633, 11.714], [5.664, 8.509, 11.612], [5.414, 10.134, 11.627], [2.183, 6.984, 5.761], [3.866, 6.94, 7.801], [1.932, 2.396, 9.451], [1.415, 6.672, 12.904], [1.954, 0.358, 12.222], [9.058, 6.115, 8.47], [2.536, 9.949, 10.954], [5.565, 9.463, 7.394], [1.804, 0.98, 8.517], [10.307, 4.311, 9.364], [3.583, 2.873, 5.738], [0.832, 9.074, 6.399], [8.633, 0.144, 12.178], [8.568, 6.41, 6.96], [1.754, 10.282, 9.573], [7.041, 9.083, 7.955], [3.903, 4.361, 8.035], [2.342, 8.364, 11.151], [1.005, 6.893, 8.072], [4.42, 4.039, 6.521], [9.868, 6.897, 6.07], [5.117, 0.029, 13.199], [7.069, 3.551, 13.736], [9.535, 0.22, 5.391], [8.294, 2.97, 8.02], [3.678, 3.189, 11.361], [4.066, 10.379, 10.767], [8.001, 0.454, 5.924], [0.483, 0.132, 6.126], [3.167, 1.306, 5.947], [6.786, 10.088, 5.186], [8.024, 4.979, 6.337], [4.942, 2.951, 15.788], [7.514, 6.718, 11.175], [7.855, 5.189, 11.589], [7.524, 7.674, 7.201], [7.779, 2.079, 5.745], [0.487, 0.898, 7.573], [6.906, 8.612, 9.473], [9.303, 4.767, 12.197], [7.997, 10.326, 7.453], [5.934, 3.531, 6.727], [3.774, 6.914, 6.157], [8.848, 3.459, 9.472], [2.356, 3.621, 10.476], [0.239, 6.764, 10.527], [7.532, 3.424, 6.669], [3.005, 6.362, 18.154], [3.947, 5.738, 8.908], [5.308, 9.598, 5.797], [4.627, 8.132, 5.445], [0.841, 7.464, 6.548], [4.285, 0.281, 5.379], [8.811, 2.084, 10.374], [6.483, 0.654, 10.953], [0.078, 8.835, 12.302], [7.852, 1.363, 11.513], [4.343, 5.45, 5.693], [0.028, 5.995, 9.133], [6.27, 7.49, 10.483], [7.706, 4.366, 10.198], [1.243, 3.959, 11.616], [2.725, 5.187, 9.904], [5.178, 6.386, 9.865], [6.778, 4.854, 12.764], [1.712, 0.873, 5.314], [0.064, 3.846, 12.731], [0.472, 4.398, 14.201], [3.727, 3.05, 21.807], [6.49, 8.46, 18.29], [2.5, 3.103, 18.256], [8.928, 8.296, 23.762], [1.502, 6.171, 14.816], [10.225, 3.045, 23.39], [2.313, 8.298, 22.289], [4.977, 3.046, 23.392], [6.448, 10.046, 22.0], [6.545, 1.19, 18.264], [2.684, 8.288, 20.071], [8.977, 6.545, 21.804], [9.148, 10.16, 19.626], [8.927, 1.298, 23.762], [10.224, 6.545, 23.39], [10.226, 10.045, 23.391], [7.562, 1.296, 22.286], [1.313, 4.814, 18.5], [7.593, 2.985, 18.156], [3.753, 3.054, 19.768], [8.073, 3.806, 14.94], [8.977, 10.044, 21.805], [3.679, 8.299, 23.765], [6.595, 4.741, 18.284], [10.316, 0.059, 14.91], [3.678, 4.802, 23.766], [2.312, 4.799, 22.29], [4.127, 6.55, 19.768], [0.322, 6.751, 18.701], [0.869, 4.796, 23.812], [3.678, 1.299, 23.764], [8.928, 4.797, 23.763], [1.2, 6.548, 22.001], [5.06, 1.53, 19.568], [8.978, 3.046, 21.804], [6.121, 8.295, 23.81], [10.309, 3.3, 17.88], [6.45, 3.045, 22.001], [8.28, 5.806, 17.82], [4.976, 10.045, 23.391], [10.41, 0.264, 12.957], [8.108, 8.205, 19.866], [6.12, 1.295, 23.813], [5.093, 4.6, 19.662], [1.199, 3.046, 22.003], [1.199, 10.048, 22.002], [7.563, 4.796, 22.286], [7.772, 1.256, 20.1], [2.312, 1.297, 22.29], [9.152, 6.324, 19.632], [1.236, 5.086, 16.55], [7.562, 8.296, 22.287], [3.895, 10.071, 19.638], [7.84, 10.097, 18.045], [5.827, 8.084, 16.255], [3.727, 10.047, 21.806], [4.976, 6.545, 23.39], [6.448, 6.545, 22.0], [3.728, 6.549, 21.806], [7.736, 4.784, 20.129], [5.645, 6.577, 18.208], [0.87, 8.296, 23.814], [5.724, 1.769, 16.554], [2.563, 1.255, 20.177], [9.137, 3.039, 19.601], [2.605, 4.864, 20.217], [10.278, 1.386, 19.803], [0.87, 1.295, 23.814], [10.32, 4.664, 20.003], [6.12, 4.795, 23.812], [5.173, 4.328, 16.715], [0.098, 9.723, 18.388], [9.981, 8.628, 15.215], [3.029, 1.539, 13.645], [7.441, 2.399, 12.676], [5.233, 8.342, 19.911], [5.318, 10.013, 18.117], [5.514, 9.353, 14.757], [2.704, 10.16, 18.073], [1.283, 1.257, 18.322], [9.984, 6.66, 15.361], [10.338, 2.257, 12.902], [9.602, 4.636, 16.083], [5.586, 3.215, 14.316], [4.244, 6.484, 16.36], [3.409, 2.508, 15.411], [3.543, 5.663, 14.552], [3.796, 4.552, 12.882], [2.367, 7.651, 15.966], [1.666, 8.261, 17.983]]}, "structure_after_r2SCAN": {"cell_angstrom": [10.5, 10.5, 29.0], "elements": "O Si O Si O O O O O O Si O Si O O O O Si O Si O O O Si O O Si O O O O Si Si Si O O Si O Si O O O O O O O Si Si Si O Si O Si Si O Si O O O O Si O Si Si O O O O O O Si O O Hf O O Hf Hf Hf Hf O Hf O O Hf O Hf Hf Hf Hf O Hf O O O Hf O O Hf Hf O O O O O O O O O O O Hf Hf O O O O O Hf O Hf Hf O Hf Hf O O O Hf O O O O O O O Hf O O O O O O O Hg Hg O O O Hg O Yb O O Yb O Yb O O Hg O Yb", "tags": "011100111010010010100100011001100000111000110001110100000111101111111011211212222112122221111221122112222122121211212221211211122221121111121211111111111111111111", "positions_angstrom": [[3.092, 1.121, 7.552], [1.084, 7.464, 11.7], [5.734, 8.365, 11.626], [5.509, 9.992, 11.643], [2.183, 6.984, 5.761], [3.866, 6.94, 7.801], [1.853, 2.404, 9.364], [1.606, 6.489, 12.854], [2.0, 0.161, 12.173], [9.058, 6.115, 8.47], [2.619, 9.806, 10.882], [5.565, 9.463, 7.394], [1.804, 0.98, 8.517], [10.319, 4.284, 9.326], [3.583, 2.873, 5.738], [0.832, 9.074, 6.399], [8.781, -0.059, 12.008], [8.568, 6.41, 6.96], [1.83, 10.252, 9.545], [7.041, 9.083, 7.955], [3.903, 4.361, 8.035], [2.4, 8.221, 11.04], [1.005, 6.893, 8.072], [4.42, 4.039, 6.521], [9.868, 6.897, 6.07], [5.254, -0.181, 13.238], [7.178, 3.3, 13.682], [9.535, 0.22, 5.391], [8.294, 2.97, 8.02], [3.818, 3.12, 10.984], [4.154, 10.24, 10.789], [8.001, 0.454, 5.924], [0.483, 0.132, 6.126], [3.167, 1.306, 5.947], [6.786, 10.088, 5.186], [8.024, 4.979, 6.337], [5.149, 2.385, 15.663], [7.545, 6.578, 11.189], [7.905, 5.046, 11.588], [7.524, 7.674, 7.201], [7.779, 2.079, 5.745], [0.487, 0.898, 7.573], [6.926, 8.538, 9.462], [9.371, 4.59, 12.14], [7.997, 10.326, 7.453], [5.934, 3.531, 6.727], [3.774, 6.914, 6.157], [8.895, 3.39, 9.452], [2.39, 3.605, 10.338], [0.246, 6.67, 10.543], [7.532, 3.424, 6.669], [3.26, 5.731, 17.967], [3.947, 5.738, 8.908], [5.308, 9.598, 5.797], [4.627, 8.132, 5.445], [0.841, 7.464, 6.548], [4.285, 0.281, 5.379], [8.901, 1.97, 10.283], [6.564, 0.512, 10.946], [0.21, 8.638, 12.363], [7.984, 1.191, 11.412], [4.343, 5.45, 5.693], [0.037, 5.967, 9.116], [6.332, 7.385, 10.467], [7.725, 4.244, 10.198], [1.346, 3.84, 11.558], [2.666, 5.216, 9.839], [5.211, 6.312, 9.851], [6.856, 4.651, 12.779], [1.712, 0.873, 5.314], [0.14, 3.642, 12.617], [0.548, 4.163, 14.09], [3.953, 2.384, 21.57], [6.731, 7.831, 18.099], [2.683, 2.467, 18.066], [9.154, 7.63, 23.525], [1.726, 5.807, 14.705], [10.451, 2.379, 23.153], [2.539, 7.632, 22.052], [5.203, 2.38, 23.154], [6.674, 9.38, 21.762], [6.776, 0.556, 18.029], [2.908, 7.653, 19.863], [9.203, 5.879, 21.567], [9.356, 9.523, 19.397], [9.153, 0.632, 23.524], [10.45, 5.879, 23.152], [10.452, 9.379, 23.154], [7.788, 0.63, 22.049], [1.534, 4.185, 18.306], [7.784, 2.362, 17.963], [3.972, 2.426, 19.548], [8.151, 3.583, 14.905], [9.203, 9.379, 21.567], [3.905, 7.633, 23.528], [6.822, 4.125, 18.12], [10.409, -0.146, 14.865], [3.904, 4.136, 23.529], [2.538, 4.133, 22.053], [4.374, 5.91, 19.561], [0.564, 6.124, 18.588], [1.095, 4.13, 23.575], [3.904, 0.633, 23.527], [9.154, 4.131, 23.526], [1.426, 5.882, 21.764], [5.272, 0.932, 19.289], [9.204, 2.38, 21.566], [6.347, 7.629, 23.573], [10.493, 2.779, 17.656], [6.676, 2.379, 21.764], [8.501, 5.233, 17.658], [5.202, 9.379, 23.154], [10.489, 0.061, 12.911], [8.323, 7.572, 19.669], [6.346, 0.63, 23.576], [5.316, 3.97, 19.47], [1.425, 2.38, 21.766], [1.425, 9.382, 21.765], [7.789, 4.13, 22.049], [7.977, 0.59, 19.868], [2.538, 0.631, 22.053], [9.391, 5.69, 19.456], [1.445, 4.636, 16.399], [7.788, 7.63, 22.05], [4.127, 9.439, 19.42], [8.079, 9.462, 17.804], [6.072, 7.529, 16.072], [3.953, 9.381, 21.569], [5.202, 5.879, 23.153], [6.674, 5.879, 21.762], [3.954, 5.883, 21.569], [7.966, 4.143, 19.92], [5.902, 5.955, 18.017], [1.096, 7.63, 23.577], [5.965, 1.143, 16.304], [2.796, 0.61, 19.956], [9.353, 2.416, 19.364], [2.826, 4.209, 20.0], [10.466, 0.758, 19.518], [1.096, 0.629, 23.577], [10.536, 4.016, 19.809], [6.346, 4.129, 23.575], [5.382, 3.711, 16.63], [0.33, 9.079, 18.2], [10.187, 8.388, 15.22], [3.053, 1.144, 13.673], [7.646, 2.221, 12.598], [5.446, 7.703, 19.69], [5.571, 9.392, 17.943], [5.698, 8.974, 14.7], [2.939, 9.524, 17.865], [1.524, 0.604, 18.104], [10.311, 6.41, 15.43], [10.44, 2.048, 12.766], [9.798, 4.293, 15.982], [5.715, 2.8, 14.194], [4.512, 5.93, 16.194], [3.583, 1.998, 15.416], [3.701, 5.152, 14.434], [3.982, 4.193, 12.688], [2.71, 7.169, 15.845], [1.895, 7.607, 17.825]]}, "run_times": ["melt and quench of 2 cells with the learned potential PET-MAD, 64 runs (162 atoms): 2,066 to 5,110 s each on 4 vCPUs (AMD EPYC, Intel Xeon).", "r²SCAN relaxation in VASP, 114 runs (162 atoms): 1,235 to 19,064 s each on 16 vCPUs (AMD EPYC, Intel Xeon).", "HSE06 single point in VASP, 3 runs (162 atoms): 1,603 to 1,974 s each on 16 vCPUs (AMD EPYC)."]}